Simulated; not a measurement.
{"formula": "SrCrAsO6", "space_group": "P312", "property": "Bader charges", "method": {"name": "r²SCAN+U (U = 1 eV on Cr), with Bader's analysis of the density", "program": "our DFT code", "known_error": "In our tests on over 100 crystals, our DFT code's and VASP's mean charges of an element differed by 0.01 e in the median, and by about 0.3 e at most, in perchlorates, where our DFT code's match a calculation with all the electrons."}, "notes": ["A Bader charge is not an oxidation state: in a salt it's usually smaller, and in an alloy it also counts how the atoms share the space.", "Our own script averages the atoms' charges, and gives any maximum of the density on a bond between two like atoms of a non-metal or metalloid to those atoms.", "The remaining notes are on the crystal's structure and ground state.", "r²SCAN+U can choose the wrong magnetic order, or give one to a crystal that really has none."], "caution": "The crystal's structure or ground state is in some doubt; see the notes after the results.", "values": {"mean_charges_e": {"Sr": 1.72, "Cr": 2.2, "As": 2.88, "O": -1.13}, "mean_basin_volumes_Å3": {"Sr": 17.5, "Cr": 6.3, "As": 5.9, "O": 13.9}}, "structure": {"cell": {"a": 4.93, "c": 5.366}, "sites": [["Sr", "1a", 0, 0, 0], ["Cr", "1d", "1/3", "2/3", 0.5], ["As", "1f", "2/3", "1/3", 0.5], ["O", "6l", 0.3971, 0.0044, 0.6956]], "relaxed_in": "r²SCAN+U (U = 1 eV on Cr)", "starting_structure": "a calculated one from the Alexandria database"}, "ground_state": {"method": "r²SCAN+U", "program": "our DFT code", "energy_above_hull_meV_per_atom": 113, "magnetic_order": "ferromagnetic", "kind_of_order_is_decided_in_this_method": false}, "notes_on_the_results": {"notes": ["The remaining notes are on the crystal's structure and ground state.", "The magnetic order is undecided, since the lowest states are too close to rank with confidence.", "The gap depends on the order: in r²SCAN+U and on the same k-points, another state, with opposed spins and no net moment, has a gap that is 0.22 eV wider.", "In our tests on oxides of tetravalent or pentavalent Cr, so narrow a gap in r²SCAN with a U was typically a quarter of HSE06's. So it may be several times too narrow, though the only one that we could set against measurement was too wide."]}, "run_times": {"this_property": ["Our DFT code, r²SCAN+U single point with Bader charges (9 atoms, 8×8×8 k-mesh, spin-polarised): 66 s on 4 vCPUs (AMD EPYC)."]}}